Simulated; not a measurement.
{"property": "hyperfine couplings of a paramagnetic defect, as ESR and ENDOR would see them", "host": "α-Al₂O₃", "formula": "Al2O3", "defect": "Ga on a site of Al next to an interstitial O", "symbol": "Ga_Al–O_i", "charge": 1, "spin_S": "1/2", "method": "Every coupling is calculated by DFT, and not measured, in the plane-wave PAW program VASP 6.6.1 (a patched build), with the tensors as in Szász, Hornos, Marsman and Gali (Phys. Rev. B 88, 075202). Each is under its method's name: the screened hybrid HSE06; DD-PBE0, an unscreened hybrid with a share of 1/ε∞ = 0.322 of exact exchange (with ε∞ from r²SCAN in our DFT code); the meta-GGA r²SCAN; or the GGA PBEsol. With less exact exchange a trapped carrier tends to spread further. The cell has 190 sites, on r²SCAN's lattice from our DFT code, with the Γ point alone, a cutoff of 405 eV and the PAW files Al_GW, Ga_d_GW and O. The starting structure and the spin came from an earlier search over sites, shapes and spins, in r²SCAN and HSE06 in our DFT code. HSE06 relaxed it at that spin, aiming at forces under 0.05 eV/Å. Each method was then made self-consistent at that one structure and spin, from HSE06's orbitals. The contact term includes VASP's perturbative term for the core's polarisation at O, which VASP finds with a GGA's potential in every method. It leaves out the frozen core's polarisation at Al and Ga. The calculation is scalar-relativistic, with no spin–orbit coupling, and so has no g shift and no orbital term. It has no vibrations either. Nuclear spins, moments and abundances are from EasySpin's table, after Stone (IAEA INDC(NDS)-0658 and 0650).", "lab_check": "For nuclei other than transition-metal guests' own, the method passed its check against 73 measured couplings of 45 centres: HSE06's median error in a coupling's size was 7%, with 65 within 30%. DD-PBE0's was 7%, r²SCAN's 10% and PBEsol's 19%. HSE06's median error in 16 measured quadrupole couplings' sizes was 8%, and 58 of 71 centres had the point group of their source's model. Signs weren't checked, and many of the measured values were read from abstracts or from others' tables. Another 8 measured centres have no finished calculation.", "known_error": "In tests in HSE06 on a few centres, the largest coupling of the atom with the most spin changed by up to 7% in a cell twice as large (5 centres, in SiC, AlN, Si₃N₄ and HfO₂), by up to 3% with a higher cutoff and finer grids (9 centres), and by under 1% when relaxed further (10). In the first two of those tests, weaker couplings changed by up to 11% and 6%. All of those were at the Γ point. For five more centres in smaller cells of InGaZnO₄, In₂O₃ and ZnO, three of them at a mean-value point, the higher cutoff and finer grids changed none by over 4%. In narrower gaps the spin reaches further, and the errors are larger: for Se⁺ in Si, in PBEsol, 512 sites on a mesh changed the nearest Si's coupling by about 20%, and a weaker one by over a factor of two. Each PAW file was tested on a few small radicals or free ions, against all-electron X2C in PySCF in the same functional, with the coupling's operator by our own code. Each isotope below has VASP's error in a for the worst test with s-like spin, and for the worst with pure p or d spin, whose a comes from polarisation alone, where there was such a test. Those errors are percentages of the all-electron HSE06 value, and a positive one lies on the side away from zero. With p or d spin, much of r²SCAN's and PBEsol's difference from HSE06 in a is this error in the core's treatment, so b and the atoms' spins compare the functionals more fairly. The field gradients weren't tested in that way. Quadrupole couplings of B, Zn, Ga, Ge and In may be somewhat off. Searching 61 defects again, with three times the random moves, found a lower state at 7 of their 183 stable charges (4%).", "definitions": "Couplings are for H = S·A·I, with the state's whole spin S, and include the sign of the isotope's magnetic moment. The isotropic part a is the contact term. The axial part b is half of the dipolar principal value of largest size, so an axial tensor has a + 2b along its axis and a − b across it. At g = 2, 28.0 MHz splits a line by 1 mT. Vzz is the electric field gradient's principal value of largest size, and η is |Vxx − Vyy|/|Vzz|. In the methods other than HSE06, b and Vzz are from the principal values whose axes lie nearest to HSE06's. An atom's spin is the net spin, in electrons, of all the space that is nearer to it than to any other atom, so a vacancy's is shared among its neighbours. The parts by angular momentum are those within its PAW sphere, which misses much of a diffuse orbital and can take in some of a neighbour's. Places are in Å from the defect's middle. They and the axes are in the Cartesian frame of the primitive cell below. A small v is a vacancy.", "notes": ["The quadrupole coupling of Al may be somewhat too small, through its PAW file."], "structure_in_HSE06": {"in_words": "One Ga lies on a 6-fold site of Al, with 6 O at 1.82 to 2.30 Å. One O lies 0.93 Å from a 4-fold site of O, with 1 O at 1.32 Å and 1 Al at 1.77 Å. Those two atoms are 2.50 Å apart. Of the host's other atoms, these have drawn apart: Al–O from 1.86 to 2.51 Å.", "atoms_as_element_x_y_z_spin": ["Ga 1.04 -0.37 0.58 0.00", "O -1.04 0.37 -0.58 0.53", "O -0.54 -0.76 -1.05 0.27", "Al -1.59 1.33 -1.97 0.00", "O 2.71 -0.44 1.29 0.00", "O -0.04 -1.76 1.28 0.00", "O 0.19 1.18 1.27 0.03", "O 1.69 -1.61 -0.94 0.03", "O 1.58 0.91 -0.95 0.00", "O -3.17 1.00 -0.99 0.11", "O -0.74 2.66 -0.98 0.01", "O -2.22 -0.51 1.30 0.00", "Al -1.55 -1.91 0.04 0.00"]}, "spin_on_all_atoms_by_element": {"HSE06": {"Al": 0.0, "Ga": 0.0, "O": 1.0}, "DD-PBE0": {"Al": 0.0, "Ga": 0.0, "O": 1.01}, "r²SCAN": {"Al": 0.0, "Ga": 0.0, "O": 1.0}, "PBEsol": {"Al": 0.01, "Ga": 0.0, "O": 0.99}}, "isotopes": {"¹⁷O": {"I": "5/2", "γ/2π_MHz/T": -5.774, "Q_barn": -0.0256, "natural_abundance_percent": 0.038, "tests_on_radicals": {"with s-like spin": {"all_electron_a_in_HSE06_MHz": -275, "VASP's_error_percent": {"HSE06": 3, "r²SCAN": 15, "PBEsol": 6}}, "with pure p spin": {"all_electron_a_in_HSE06_MHz": -58.8, "VASP's_error_percent": {"HSE06": 5, "r²SCAN": 69, "PBEsol": 19}}, "VASP's_error_in_b_in_HSE06_percent": 2}}, "⁶⁹Ga": {"I": "3/2", "γ/2π_MHz/T": 10.248, "Q_barn": 0.171, "natural_abundance_percent": 60.108, "tests_on_radicals": {"with s-like spin": {"all_electron_a_in_HSE06_MHz": 1783, "VASP's_error_percent": {"HSE06": -1, "r²SCAN": -3, "PBEsol": 0}}, "with pure p spin": {"all_electron_a_in_HSE06_MHz": -310, "VASP's_error_percent": {"HSE06": 22, "r²SCAN": 31, "PBEsol": 5}}, "VASP's_error_in_b_in_HSE06_percent": -2}}, "²⁷Al": {"I": "5/2", "γ/2π_MHz/T": 11.103, "Q_barn": 0.1466, "natural_abundance_percent": 100.0, "tests_on_radicals": {"with s-like spin": {"all_electron_a_in_HSE06_MHz": 640, "VASP's_error_percent": {"HSE06": -1, "r²SCAN": -5, "PBEsol": 0}}, "with pure p spin": {"all_electron_a_in_HSE06_MHz": -118, "VASP's_error_percent": {"HSE06": 4, "r²SCAN": 11, "PBEsol": -4}}, "VASP's_error_in_b_in_HSE06_percent": 0}}}, "about_the_shells": "No symmetry was imposed on the runs. The approximate point group has those of the crystal's operations that keep the nearby atoms within 0.07 Å (0.2 Å in a flexible network, if its bonds match), and the main spins and their couplings within 15%, in HSE06 or on a mesh if one was run. Spins and tensors are averaged over it, since the supercell and its k-point often have less symmetry than the defect. Where they split like nuclei by more than that, the group found is too low. A shell is the nuclei of one element that lie about as far from the defect's middle and whose principal values match within about 5% of the largest, by symmetry or by chance. Its values are their mean, and its place, neighbours and axis are those of one of them. Only the defect's own atoms, those with the most spin and the most strongly coupled are given, and none that lies nearly as close to the defect's image in the next cell. The values are for one frozen structure, whose spin can be gathered on fewer atoms than ESR finds. A real centre that hops or tunnels between like distortions shows their average, and one on another of the host's sites may differ.", "approximate_point_group": "C1", "shells": [{"nucleus": "¹⁷O", "count": 1, "role": "the defect's own and the one with the most spin in HSE06", "place_Å": "-1.04 0.37 -0.58", "neighbours": "1 O at 1.32 Å and 1 Al at 1.77 Å", "spin_on_each_atom": {"HSE06": 0.53, "DD-PBE0": 0.557, "r²SCAN": 0.48, "PBEsol": 0.437}, "spin_in_its_sphere_in_HSE06": {"s": 0.008, "p": 0.469}, "isotropic_a_MHz": {"HSE06": -40.9, "DD-PBE0": -47.8, "r²SCAN": -63.2, "PBEsol": -18.2}, "core's_part_of_a_in_HSE06_MHz": 81.9, "axial_b_MHz": {"HSE06": -98.6, "DD-PBE0": -103, "r²SCAN": -90.3, "PBEsol": -79.8}, "principal_values_in_HSE06_MHz": [-238, 58.4, 57.1], "axis_of_b_in_HSE06": "0.92 0.30 0.26", "quadrupole_coupling_eQVzz/h_MHz": {"HSE06": 15.8, "DD-PBE0": 16.2, "r²SCAN": 15.1, "PBEsol": 14.0}, "η_in_HSE06": 0.78}, {"nucleus": "⁶⁹Ga", "count": 1, "role": "the defect's own", "place_Å": "1.04 -0.37 0.58", "from_the_nearest_atom_with_the_most_spin_Å": 2.5, "neighbours": "5 O at 1.82 to 2.07 Å", "spin_on_each_atom": {"HSE06": -0.003, "DD-PBE0": -0.003, "r²SCAN": -0.002, "PBEsol": -0.001}, "spin_in_its_sphere_in_HSE06": {"s": -0.001, "p": -0.002, "d": -0.001}, "isotropic_a_MHz": {"HSE06": -11.0, "DD-PBE0": -9.84, "r²SCAN": -10.8, "PBEsol": -9.36}, "axial_b_MHz": {"HSE06": -0.74, "DD-PBE0": -0.73, "r²SCAN": -0.74, "PBEsol": -0.63}, "principal_values_in_HSE06_MHz": [-12.5, -10.9, -9.73], "axis_of_b_in_HSE06": "-0.02 0.60 0.80", "quadrupole_coupling_eQVzz/h_MHz": {"HSE06": 23.5, "DD-PBE0": 23.8, "r²SCAN": 22.8, "PBEsol": 22.2}, "η_in_HSE06": 0.42}, {"nucleus": "¹⁷O", "count": 1, "place_Å": "-0.54 -0.76 -1.05", "from_the_nearest_atom_with_the_most_spin_Å": 1.32, "neighbours": "1 O at 1.32 Å and 2 Al at 1.88 to 2.03 Å", "spin_on_each_atom": {"HSE06": 0.27, "DD-PBE0": 0.27, "r²SCAN": 0.258, "PBEsol": 0.254}, "spin_in_its_sphere_in_HSE06": {"s": 0.005, "p": 0.229}, "isotropic_a_MHz": {"HSE06": -25.9, "DD-PBE0": -30.2, "r²SCAN": -35.7, "PBEsol": -11.8}, "core's_part_of_a_in_HSE06_MHz": 41.4, "axial_b_MHz": {"HSE06": -52.6, "DD-PBE0": -53.4, "r²SCAN": -49.5, "PBEsol": -46.6}, "principal_values_in_HSE06_MHz": [-131, 28.2, 25.1], "axis_of_b_in_HSE06": "0.88 0.22 0.41", "quadrupole_coupling_eQVzz/h_MHz": {"HSE06": -14.6, "DD-PBE0": -14.8, "r²SCAN": -14.6, "PBEsol": -13.7}, "η_in_HSE06": 0.58}, {"nucleus": "¹⁷O", "count": 1, "place_Å": "-3.17 1.00 -0.99", "from_the_nearest_atom_with_the_most_spin_Å": 2.26, "neighbours": "4 Al at 1.85 to 2.05 Å", "spin_on_each_atom": {"HSE06": 0.112, "DD-PBE0": 0.101, "r²SCAN": 0.134, "PBEsol": 0.14}, "spin_in_its_sphere_in_HSE06": {"s": 0.004, "p": 0.099}, "isotropic_a_MHz": {"HSE06": -26.5, "DD-PBE0": -27.8, "r²SCAN": -31.5, "PBEsol": -20.6}, "core's_part_of_a_in_HSE06_MHz": 16.3, "axial_b_MHz": {"HSE06": -19.8, "DD-PBE0": -18.2, "r²SCAN": -23.1, "PBEsol": -23.1}, "principal_values_in_HSE06_MHz": [-66.1, -6.75, -6.53], "axis_of_b_in_HSE06": "0.92 -0.30 0.26", "quadrupole_coupling_eQVzz/h_MHz": {"HSE06": 1.69, "DD-PBE0": 1.87, "r²SCAN": 1.3, "PBEsol": 1.18}, "η_in_HSE06": 0.46}, {"nucleus": "¹⁷O", "count": 1, "place_Å": "1.69 -1.61 -0.94", "from_the_nearest_atom_with_the_most_spin_Å": 3.39, "neighbours": "3 Al at 1.87 to 2.01 Å and 1 Ga at 2.06 Å", "spin_on_each_atom": {"HSE06": 0.029, "DD-PBE0": 0.026, "r²SCAN": 0.037, "PBEsol": 0.043}, "spin_in_its_sphere_in_HSE06": {"s": 0.001, "p": 0.026}, "isotropic_a_MHz": {"HSE06": -9.7, "DD-PBE0": -9.7, "r²SCAN": -11.9, "PBEsol": -9.38}, "core's_part_of_a_in_HSE06_MHz": 4.19, "axial_b_MHz": {"HSE06": -5.35, "DD-PBE0": -4.82, "r²SCAN": -6.51, "PBEsol": -7.08}, "principal_values_in_HSE06_MHz": [-20.4, -4.36, -4.33], "axis_of_b_in_HSE06": "0.86 -0.49 -0.13", "quadrupole_coupling_eQVzz/h_MHz": {"HSE06": 2.48, "DD-PBE0": 2.46, "r²SCAN": 2.41, "PBEsol": 2.42}, "η_in_HSE06": 0.61}, {"nucleus": "¹⁷O", "count": 1, "place_Å": "0.19 1.18 1.27", "from_the_nearest_atom_with_the_most_spin_Å": 2.36, "neighbours": "3 Al at 1.87 to 1.99 Å and 1 Ga at 1.90 Å", "spin_on_each_atom": {"HSE06": 0.03, "DD-PBE0": 0.028, "r²SCAN": 0.038, "PBEsol": 0.042}, "spin_in_its_sphere_in_HSE06": {"s": 0.001, "p": 0.027}, "isotropic_a_MHz": {"HSE06": -7.61, "DD-PBE0": -8.04, "r²SCAN": -8.94, "PBEsol": -5.76}, "core's_part_of_a_in_HSE06_MHz": 4.49, "axial_b_MHz": {"HSE06": -5.9, "DD-PBE0": -5.53, "r²SCAN": -7.01, "PBEsol": -7.21}, "principal_values_in_HSE06_MHz": [-19.4, -1.73, -1.69], "axis_of_b_in_HSE06": "0.51 0.23 0.83", "quadrupole_coupling_eQVzz/h_MHz": {"HSE06": -2.73, "DD-PBE0": -2.75, "r²SCAN": -2.64, "PBEsol": -2.64}, "η_in_HSE06": 0.89}, {"nucleus": "²⁷Al", "count": 1, "place_Å": "-1.59 1.33 -1.97", "from_the_nearest_atom_with_the_most_spin_Å": 1.77, "neighbours": "6 O at 1.76 to 1.96 Å", "spin_on_each_atom": {"HSE06": -0.004, "DD-PBE0": -0.004, "r²SCAN": -0.003, "PBEsol": -0.001}, "spin_in_its_sphere_in_HSE06": {"s": -0.002, "p": -0.003}, "isotropic_a_MHz": {"HSE06": -17.0, "DD-PBE0": -18.0, "r²SCAN": -15.8, "PBEsol": -11.6}, "axial_b_MHz": {"HSE06": 1.83, "DD-PBE0": 1.89, "r²SCAN": 1.52, "PBEsol": 1.52}, "principal_values_in_HSE06_MHz": [-19.2, -18.5, -13.4], "axis_of_b_in_HSE06": "0.42 -0.61 0.68", "quadrupole_coupling_eQVzz/h_MHz": {"HSE06": -11.1, "DD-PBE0": -11.0, "r²SCAN": -11.2, "PBEsol": -11.7}, "η_in_HSE06": 0.26}, {"nucleus": "²⁷Al", "count": 1, "place_Å": "0.99 -0.34 -2.33", "from_the_nearest_atom_with_the_most_spin_Å": 2.77, "neighbours": "6 O at 1.80 to 2.03 Å", "spin_on_each_atom": {"HSE06": 0.001, "DD-PBE0": 0.001, "r²SCAN": 0.001, "PBEsol": 0.001}, "isotropic_a_MHz": {"HSE06": 1.02, "DD-PBE0": 1.1, "r²SCAN": 1.05, "PBEsol": 1.73}, "axial_b_MHz": {"HSE06": 1.28, "DD-PBE0": 1.3, "r²SCAN": 1.17, "PBEsol": 1.16}, "principal_values_in_HSE06_MHz": [3.57, -0.36, -0.16], "axis_of_b_in_HSE06": "0.73 -0.05 -0.68", "quadrupole_coupling_eQVzz/h_MHz": {"HSE06": 4.74, "DD-PBE0": 4.8, "r²SCAN": 4.53, "PBEsol": 4.54}, "η_in_HSE06": 0.64}], "agreement_between_methods": {"about": "Each is against HSE06. The overlap is 1 − Σ|s − s′|/Σ(|s| + |s′|) over all atoms, and is 1 where their spins are the same. The counts and the mean are over the shells above that have a principal value of 5 MHz or more in HSE06, and the mean is of the changes' sizes, in the principal value whose axis lies nearest to that of HSE06's largest.", "DD-PBE0": {"overlap_of_the_atoms'_spins": 0.97, "shells_with_the_same_sign_of_a": "7 of 7", "same_strongest_shell": true, "mean_change_in_the_largest_principal_value_percent": 5}, "r²SCAN": {"overlap_of_the_atoms'_spins": 0.94, "shells_with_the_same_sign_of_a": "7 of 7", "same_strongest_shell": true, "mean_change_in_the_largest_principal_value_percent": 11}, "PBEsol": {"overlap_of_the_atoms'_spins": 0.89, "shells_with_the_same_sign_of_a": "7 of 7", "same_strongest_shell": true, "mean_change_in_the_largest_principal_value_percent": 16}}, "host_crystal": {"space_group": "R-3c", "primitive_cell_Å": ["-4.7596 0.0000 0.0000", "2.3798 -4.1219 0.0000", "-2.3798 1.3740 4.3321"], "supercell_matrix": [[-2, -3, -1], [0, 2, -1], [3, 0, -1]], "nearest_image_Å": 12.7}, "run_times": ["a rough start in PBEsol or PBEsol+U, an HSE06 relaxation, and the couplings in HSE06 and then in the three other methods, in VASP (191 atoms): 5,365 s on 16 vCPUs (AMD EPYC)."]}